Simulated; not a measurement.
{"formula": "CuGaO2", "space_group": "R-3m", "property": "relaxed structure and ground state", "method": {"name": "BLYP", "program": "dft", "in_general": "The crystal is relaxed with density functional theory in a plane-wave PAW code, using BLYP, a GGA functional, with spin. DFT starts from a learned potential's guess (PET-MAD or PET-OMat) where that lies near the starting structure, and from the starting structure too where the guess goes far. A few collinear magnetic orders are tried wherever a moment survives, and the relaxation keeps the starting symmetry unless such an order lowers it. All this is at 0 K, for perfectly ordered crystals, without zero-point energy, spin–orbit coupling, a Hubbard U or long-range dispersion forces."}, "values": {"volume_Å3_per_atom": 11.79, "density_g_per_cm3": 5.82, "formation_energy_eV_per_atom": -1.356, "band_gap_eV": 0.7, "least_direct_gap_eV": 1.38, "magnetic_order": "none"}, "structure": {"cell": {"a": 3.061, "c": 17.428}, "sites": [["Cu", "3a", 0, 0, 0], ["Ga", "3b", 0, 0, 0.5], ["O", "6c", 0, 0, 0.1082]], "relaxed_in": "BLYP", "starting_structure": "a calculated one from the Materials Project", "before_relaxation": {"space_group": "R-3m", "cell": {"a": 2.971, "c": 17.187}, "sites": [["Cu", "3a", 0, 0, 0], ["Ga", "3b", 0, 0, 0.5], ["O", "6c", 0, 0, 0.1078]]}}, "notes_on_the_results": {"notes": ["Relaxed CuGaO₂: space group R-3m, 4 atoms in the primitive cell, 11.79 Å³ per atom, 5.82 g/cm³", "Neighbours: Cu has 2 O at 1.89 Å (180° apart). Ga has 6 O at 2.04 Å [GaO₆ octahedron, angles 83 to 97°]. O has 1 Cu at 1.89 Å and 3 Ga at 2.04 Å. The shortest Cu–Cu distance is 3.06 Å, Ga–Ga 3.06 Å and Cu–Ga 3.40 Å.", "Formation energy: −1.356 eV per atom, from fcc Cu (space group Fm-3m), α-Ga (space group Cmce) and O₂ molecules.", "Magnetism: no moments. No lower state came from starting with parallel or opposed spins.", "Band gap (BLYP): 0.70 eV, indirect, from a point near k = (0.16, 0.42, 1) to Γ. The least direct gap is 1.38 eV, at Γ. Here k is in the reciprocal axes of the conventional cell."]}, "run_times": {"this_calculation": ["The learned potential PET-MAD, first guess at the structure, which DFT may not use (4 atoms): 10 s on 4 vCPUs (AMD EPYC).", "BLYP single point, 4 runs: from 2 s (4 atoms, 864 k-points) to 7 s (8 atoms, 128 k-points, spin-polarised, light settings) on 4 vCPUs, summing to 17 s.", "BLYP relaxation, 2 runs (4 atoms): 4 s (400 k-points, 2 steps) and 10 s (256 k-points, 8 steps) on 4 vCPUs (AMD EPYC).", "BLYP single point with band energies, 2 runs (4 atoms, 500 k-points): 2 s (bands at 14 k-points) and 4 s (bands at 268 k-points) on 4 vCPUs (AMD EPYC).", "Together these used 3.1 vCPU-minutes."]}}